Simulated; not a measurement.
{"material": "ZrSi₂ on ZnS(110)", "family": "semiconductors under one contact", "design": {"semiconductor": "ZnS", "face": "(110)", "contact": "ZrSi2"}, "name": "ZrSi₂ on ZnS(110)", "semiconductor": "ZnS", "semiconductor_face": "(110)", "contact": "ZrSi2", "contact_structure": "C49", "contact_space_group": "Cmcm", "spin": "none, so any magnetic order is left out", "terminating_element": null, "segregated_element": null, "method": "Periodic cells of alternating semiconductor and contact, each with two interfaces and its own orientation of the contact, which takes the strain. The learned potential PET-MAD chose each cell's endings and arrangement. Our DFT code then relaxed all but the semiconductor's middle in r²SCAN (PAW, 480 eV). A barrier joins r²SCAN's Fermi level to the bulk's HSE06 band edges through the electrostatic potential in that middle, with spin–orbit coupling in the valence edge. It and the interface energy are means of the cell's two interfaces. The interface energy is against the bulk semiconductor and the strained contact, whose strain energy is the learned potential's, at the chemical potentials given, which are in the middle of any range that is left free, and against the pure element for any added atoms. That with no reservoir has each cell at the potentials that favour it least, of those that the two crystals allow. A relaxation has settled once its forces are under 0.12 eV/Å and the next step promises under 0.03 eV, or once they are under 0.35 eV/Å and two steps have gained under 0.03 eV.", "check_against_measurements": {"summary": "The calculated electron barriers were compared with 84 published values, for cleanly laid metals and a few silicides on 16 semiconductors, and their difference between two semiconductors under one contact was 0.42 eV off (root mean square), or 0.38 eV without two partly finished cases. Diamond, SiC, GaN and ZnO were then set aside, as their barriers had been 0.6 to 1.2 eV off in separate checks of changing the contact, and on the other eleven it was 0.30 eV off, against 0.58 eV for predicting none, with barriers that were 0.16 eV too low on average, and nearly 0.4 eV on ZnS, ZnTe and CdTe. The difference between two contacts on one III–V crystal was worse than predicting none, and so was that between two nitrides or other such compounds on Si or Ge. On Ge, counting a later comparison, six of the seven contacts that were calculated under 0.35 eV measure 0.49 to 0.60. The ordered alloys, InAs, GaSb, AlSb, AlP, BP, BAs, BeTe, CdSe, the polar faces of CdS, compound contacts on any of these but Si and Ge, hole barriers, interface energies and the effect of changing the face are unchecked.", "properties": {"electron barrier": {"bar": "missed, with an error in a change of 0.42 eV, against a bar of 0.40 and 1.50 for predicting no change, once two partly finished cases are counted", "least_change_taken_as_resolved": "0.45 eV"}}, "failed": {"a barrier's change between two contacts on one III–V crystal": "an error in a change of 0.22 eV, against a bar of 0.40 and 0.17 for predicting no change", "a barrier's change between two nitrides or other such compounds on Si or Ge": "an error in a change of 0.36 eV, against a bar of 0.40 and 0.26 for predicting no change"}}, "notes": ["every interface is clean and at 0 K; the search lets the outer 3 to 4 Å of each crystal mix, which for a reactive metal can take up most or all of the contact, as that may be only 11 Å thick", "the search is short and can miss the lowest arrangement, and the barriers have no image lowering or band bending", "the k-mesh is shifted to leave out the zone's centre, so states at a band's very edge aren't sampled; a negative barrier means that the Fermi level lies in the band, and its size is rough", "VASP supplied the band edges' small steps from the k-mesh to the true extrema, and the spin–orbit shift"], "caution": "Some of these results are doubtful; see the notes after them.", "electron_barrier_eV": 1.16, "hole_barrier_eV": 2.19, "hse06_band_gap_eV": 3.36, "interface_energy_J_per_m2": 0.15, "interface_energy_with_no_reservoir_J_per_m2": 1.37, "values_are": "means over the cells", "cells_without_a_result": 0, "barrier_standard_error_eV": 0.13, "barrier_standard_error_is": "from these cells' scatter", "chemical_potentials_against_the_elements_eV": {"Zn": -0.98, "S": -0.98, "Zr": -0.99, "Si": -0.5}, "cells": [{"contact_face": "(010)", "contact_strains_percent": [3.9, -2.6], "area_angstrom2": 82.1, "formula": "S53Si48Zn47Zr31", "electron_barrier_eV": 1.43, "hole_barrier_eV": 1.93, "interface_energy_J_per_m2": 0.04, "k_mesh": [4, 4, 1], "largest_force_eV_per_angstrom": 0.097, "relaxation_settled": true, "thickest_mixed_layer_angstrom": 0.3, "contact_atoms": 79, "contact_atoms_over_3.6_angstrom_from_the_semiconductors": 50, "structure_from_the_learned_potential": {"lattice_angstrom": [[7.62, 0.0, 0.0], [0.0, 10.776, 0.0], [-1.892, 1.528, 40.933]], "species": ["Zr", "Zr", "Zr", "Zr", "Zr", "Zr", "Si", "Si", "Si", "Si", "Si", "Si", "Si", "Si", "Si", "Si", "Si", "Si", "Zr", "Zr", "Zr", "Zr", "Zr", "Zr", "Zn", "S", "S", "Zr", "Zn", "S", "S", "S", "S", "S", "Zn", "Zn", "S", "Zn", "Zn", "Zn", "Zn", "Zn", "Zn", "S", "S", "S", "S", "S", "S", "S", "S", "Zn", "Zn", "Zn", "Zn", "S", "S", "S", "S", "Zn", "Zn", "Zn", "Zn", "S", "S", "S", "S", "Zn", "Zn", "Zn", "Zn", "S", "S", "S", "S", "Zn", "Zn", "Zn", "Zn", "S", "S", "S", "S", "Zn", "Zn", "Zn", "Zn", "S", "S", "S", "S", "Zn", "Zn", "Zn", "Zn", "S", "S", "S", "S", "Zn", "Zn", "Zn", "Zn", "S", "S", "Zn", "Zn", "S", "S", "Zn", "Zn", "Zn", "Zn", "Zn", "Zn", "S", "S", "S", "S", "S", "S", "S", "S", "S", "Zr", "Zr", "Zr", "Zr", "Zr", "Zr", "Zn", "Si", "Si", "Si", "Si", "Si", "Si", "Si", "Si", "Si", "Si", "Si", "Si", "Zr", "Zr", "Zr", "Zr", "Zr", "Zr", "Si", "Si", "Si", "Si", "Si", "Si", "Si", "Si", "Si", "Si", "Si", "Si", "Zr", "Zr", "Zr", "Zr", "Zr", "Zr", "Si", "Si", "Si", "Si", "Si", "Si", "Si", "Si", "Si", "Si", "Si", "Si"], "cartesian_positions_angstrom": [[5.71, 6.066, -16.741], [1.9, 2.448, -16.742], [5.71, 2.458, -16.741], [1.901, 6.064, -16.734], [5.71, 9.654, -16.717], [1.899, 9.677, -16.697], [7.613, 4.258, -15.938], [3.808, 4.258, -15.936], [3.785, 7.842, -15.869], [0.015, 7.842, -15.869], [3.835, 0.701, -15.81], [7.582, 0.701, -15.809], [1.902, 4.269, -14.508], [5.712, 4.237, -14.49], [5.711, 7.813, -14.4], [1.901, 0.711, -14.284], [1.902, 7.804, -14.243], [5.71, 0.744, -14.065], [3.808, 9.636, -13.719], [7.616, 9.636, -13.72], [7.606, 5.961, -13.655], [3.824, 5.962, -13.655], [3.79, 2.57, -13.63], [0.017, 2.57, -13.634], [5.72, 7.704, -11.747], [3.792, 4.254, -11.618], [0.018, 4.25, -11.618], [1.901, 7.877, -11.575], [5.716, 2.85, -11.444], [3.855, 9.364, -11.21], [7.569, 9.371, -11.209], [1.907, 1.476, -9.698], [5.714, 1.426, -9.582], [5.716, 6.698, -9.565], [3.855, 5.308, -9.505], [7.576, 5.306, -9.505], [1.906, 6.628, -9.397], [3.739, 0.167, -9.423], [0.072, 0.171, -9.421], [1.905, 2.628, -7.715], [5.716, 8.084, -7.665], [5.714, 2.681, -7.616], [1.906, 8.14, -7.564], [7.609, 9.457, -7.619], [3.822, 9.456, -7.618], [3.808, 4.009, -7.611], [0.002, 4.008, -7.612], [5.716, 6.748, -5.742], [5.715, 1.343, -5.714], [1.905, 6.737, -5.712], [1.905, 1.361, -5.734], [0.008, 0.009, -5.697], [-0.004, 5.388, -5.718], [3.803, 0.008, -5.697], [3.815, 5.39, -5.718], [0.0, 9.429, -3.81], [0.0, 4.041, -3.81], [3.81, 9.429, -3.81], [3.81, 4.041, -3.81], [1.905, 2.694, -3.81], [1.905, 8.082, -3.81], [5.715, 2.694, -3.81], [5.715, 8.082, -3.81], [1.905, 1.347, -1.905], [1.905, 6.735, -1.905], [5.715, 1.347, -1.905], [5.715, 6.735, -1.905], [3.81, 5.388, -1.905], [3.81, 0.0, -1.905], [7.62, 5.388, -1.905], [7.62, 0.0, -1.905], [3.81, 4.041, 0.0], [3.81, 9.429, 0.0], [0.0, 4.041, 0.0], [0.0, 9.429, 0.0], [5.715, 8.082, 0.0], [5.715, 2.694, 0.0], [1.905, 8.082, 0.0], [1.905, 2.694, 0.0], [5.715, 6.735, 1.905], [5.715, 1.347, 1.905], [1.905, 6.735, 1.905], [1.905, 1.347, 1.905], [0.0, 0.0, 1.905], [0.0, 5.388, 1.905], [3.81, 0.0, 1.905], [3.81, 5.388, 1.905], [0.0, 9.429, 3.81], [0.0, 4.041, 3.81], [3.81, 9.429, 3.81], [3.81, 4.041, 3.81], [1.905, 2.694, 3.81], [1.905, 8.082, 3.81], [5.715, 2.694, 3.81], [5.715, 8.082, 3.81], [1.904, 1.442, 5.785], [1.898, 6.649, 5.684], [5.717, 1.442, 5.785], [5.723, 6.65, 5.684], [3.811, 5.31, 5.76], [3.811, 0.11, 5.641], [0.001, 5.292, 5.768], [0.0, 0.103, 5.646], [3.81, 9.394, 7.386], [7.62, 9.432, 7.434], [5.724, 8.133, 7.452], [1.895, 8.133, 7.453], [3.81, 4.036, 7.784], [0.0, 4.026, 7.799], [5.708, 2.636, 7.853], [1.912, 2.636, 7.853], [0.003, 5.792, 9.302], [3.814, 5.773, 9.32], [3.813, 10.494, 9.358], [7.622, 10.624, 9.37], [1.918, 7.069, 9.48], [5.71, 7.07, 9.479], [1.966, 1.054, 9.632], [5.657, 1.055, 9.632], [7.622, 9.364, 11.456], [3.811, 9.415, 11.5], [3.812, 5.546, 11.697], [7.621, 5.715, 11.701], [7.62, 2.33, 11.777], [1.923, 7.566, 12.379], [5.699, 7.566, 12.38], [1.772, 0.393, 12.43], [5.849, 0.39, 12.432], [1.791, 4.04, 12.625], [5.829, 4.042, 12.628], [3.812, 2.188, 12.695], [3.81, 7.593, 14.569], [7.619, 7.596, 14.579], [3.809, 0.357, 14.572], [1.904, 9.372, 14.58], [5.718, 9.372, 14.581], [7.619, 0.389, 14.616], [1.903, 5.833, 14.665], [5.722, 5.833, 14.667], [3.807, 4.016, 14.664], [5.742, 2.176, 14.671], [1.88, 2.176, 14.672], [7.62, 4.014, 14.718], [0.003, 5.824, 16.8], [0.003, 2.181, 16.806], [0.003, 9.376, 16.746], [3.812, 5.814, 16.777], [3.813, 2.178, 16.764], [3.812, 9.376, 16.736], [5.719, 3.998, 17.596], [5.718, 0.382, 17.595], [5.715, 7.609, 17.605], [1.907, 3.998, 17.597], [1.907, 0.382, 17.596], [1.911, 7.609, 17.605], [0.005, 3.998, 19.109], [0.005, 0.393, 19.11], [0.006, 7.603, 19.116], [3.815, 3.994, 19.097], [3.815, 0.395, 19.103], [3.816, 7.6, 19.112], [5.72, 2.194, 19.914], [5.721, 9.388, 19.929], [5.72, 5.797, 19.916], [1.913, 2.194, 19.914], [1.912, 9.388, 19.929], [1.913, 5.797, 19.916], [7.625, 2.195, 22.043], [7.625, 9.396, 22.06], [7.625, 5.791, 22.037], [3.815, 2.198, 22.044], [3.815, 9.395, 22.055], [3.815, 5.788, 22.036], [5.723, 3.995, 22.069], [5.722, 0.408, 22.099], [5.722, 7.589, 22.076], [1.91, 3.995, 22.069], [1.911, 0.408, 22.099], [1.912, 7.589, 22.076]]}, "structure_relaxed_in_r2scan": {"lattice_angstrom": [[7.62, 0.0, 0.0], [0.0, 10.776, 0.0], [-1.903, 1.528, 40.958]], "species": ["Zr", "Zr", "Zr", "Zr", "Zr", "Zr", "Si", "Si", "Si", "Si", "Si", "Si", "Si", "Si", "Si", "Si", "Si", "Si", "Zr", "Zr", "Zr", "Zr", "Zr", "Zr", "Zn", "S", "S", "Zr", "Zn", "S", "S", "S", "S", "S", "Zn", "Zn", "S", "Zn", "Zn", "Zn", "Zn", "Zn", "Zn", "S", "S", "S", "S", "S", "S", "S", "S", "Zn", "Zn", "Zn", "Zn", "S", "S", "S", "S", "Zn", "Zn", "Zn", "Zn", "S", "S", "S", "S", "Zn", "Zn", "Zn", "Zn", "S", "S", "S", "S", "Zn", "Zn", "Zn", "Zn", "S", "S", "S", "S", "Zn", "Zn", "Zn", "Zn", "S", "S", "S", "S", "Zn", "Zn", "Zn", "Zn", "S", "S", "S", "S", "Zn", "Zn", "Zn", "Zn", "S", "S", "Zn", "Zn", "S", "S", "Zn", "Zn", "Zn", "Zn", "Zn", "Zn", "S", "S", "S", "S", "S", "S", "S", "S", "S", "Zr", "Zr", "Zr", "Zr", "Zr", "Zr", "Zn", "Si", "Si", "Si", "Si", "Si", "Si", "Si", "Si", "Si", "Si", "Si", "Si", "Zr", "Zr", "Zr", "Zr", "Zr", "Zr", "Si", "Si", "Si", "Si", "Si", "Si", "Si", "Si", "Si", "Si", "Si", "Si", "Zr", "Zr", "Zr", "Zr", "Zr", "Zr", "Si", "Si", "Si", "Si", "Si", "Si", "Si", "Si", "Si", "Si", "Si", "Si"], "cartesian_positions_angstrom": [[5.713, 6.077, -16.737], [1.903, 2.451, -16.728], [5.713, 2.465, -16.748], [1.903, 6.074, -16.75], [5.714, 9.657, -16.743], [1.903, 9.674, -16.749], [7.614, 4.269, -15.957], [3.812, 4.27, -15.958], [3.762, 7.864, -15.883], [0.044, 7.863, -15.883], [3.851, 0.677, -15.822], [7.576, 0.677, -15.822], [1.904, 4.269, -14.513], [5.714, 4.238, -14.494], [5.714, 7.816, -14.374], [1.904, 0.691, -14.348], [1.903, 7.809, -14.225], [5.714, 0.742, -14.018], [3.805, 9.607, -13.719], [7.622, 9.608, -13.719], [7.619, 5.978, -13.697], [3.809, 5.978, -13.697], [3.804, 2.579, -13.649], [0.005, 2.58, -13.649], [5.721, 7.775, -11.728], [3.775, 4.245, -11.617], [0.034, 4.245, -11.617], [1.903, 7.865, -11.546], [5.714, 2.88, -11.45], [3.85, 9.368, -11.199], [7.582, 9.375, -11.199], [1.907, 1.464, -9.671], [5.716, 1.434, -9.579], [5.717, 6.709, -9.585], [3.867, 5.294, -9.515], [7.566, 5.293, -9.514], [1.906, 6.605, -9.367], [3.749, 0.167, -9.419], [0.064, 0.17, -9.417], [1.907, 2.63, -7.706], [5.716, 8.089, -7.67], [5.716, 2.678, -7.612], [1.906, 8.141, -7.557], [7.61, 9.452, -7.608], [3.822, 9.451, -7.608], [3.812, 4.008, -7.607], [0.001, 4.007, -7.607], [5.716, 6.744, -5.742], [5.716, 1.34, -5.706], [1.906, 6.733, -5.704], [1.906, 1.356, -5.724], [0.008, 0.009, -5.697], [-0.005, 5.388, -5.721], [3.804, 0.009, -5.698], [3.816, 5.388, -5.721], [0.0, 9.429, -3.81], [0.0, 4.041, -3.81], [3.81, 9.429, -3.81], [3.81, 4.041, -3.81], [1.905, 2.694, -3.81], [1.905, 8.082, -3.81], [5.715, 2.694, -3.81], [5.715, 8.082, -3.81], [1.905, 1.347, -1.905], [1.905, 6.735, -1.905], [5.715, 1.347, -1.905], [5.715, 6.735, -1.905], [3.81, 5.388, -1.905], [3.81, 0.0, -1.905], [7.62, 5.388, -1.905], [7.62, 0.0, -1.905], [3.81, 4.041, 0.0], [3.81, 9.429, 0.0], [0.0, 4.041, 0.0], [0.0, 9.429, 0.0], [5.715, 8.082, 0.0], [5.715, 2.694, 0.0], [1.905, 8.082, 0.0], [1.905, 2.694, 0.0], [5.715, 6.735, 1.905], [5.715, 1.347, 1.905], [1.905, 6.735, 1.905], [1.905, 1.347, 1.905], [0.0, 0.0, 1.905], [0.0, 5.388, 1.905], [3.81, 0.0, 1.905], [3.81, 5.388, 1.905], [0.0, 9.429, 3.81], [0.0, 4.041, 3.81], [3.81, 9.429, 3.81], [3.81, 4.041, 3.81], [1.905, 2.694, 3.81], [1.905, 8.082, 3.81], [5.715, 2.694, 3.81], [5.715, 8.082, 3.81], [1.905, 1.44, 5.776], [1.9, 6.646, 5.679], [5.715, 1.44, 5.776], [5.72, 6.646, 5.679], [3.81, 5.306, 5.768], [3.81, 0.111, 5.644], [-0.0, 5.292, 5.773], [-0.0, 0.109, 5.639], [3.809, 9.396, 7.389], [7.619, 9.421, 7.406], [5.719, 8.133, 7.448], [1.9, 8.133, 7.448], [3.809, 4.03, 7.781], [-0.001, 4.022, 7.791], [5.708, 2.63, 7.853], [1.911, 2.631, 7.852], [0.0, 5.781, 9.304], [3.81, 5.76, 9.328], [3.809, 10.499, 9.373], [7.619, 10.612, 9.35], [1.916, 7.059, 9.47], [5.704, 7.059, 9.47], [1.955, 1.056, 9.617], [5.664, 1.056, 9.618], [7.619, 9.367, 11.418], [3.809, 9.406, 11.518], [3.809, 5.574, 11.714], [7.62, 5.719, 11.685], [7.619, 2.354, 11.772], [1.928, 7.563, 12.361], [5.691, 7.563, 12.361], [1.758, 0.416, 12.454], [5.862, 0.417, 12.455], [1.79, 4.034, 12.643], [5.829, 4.034, 12.643], [3.81, 2.188, 12.65], [3.809, 7.592, 14.56], [7.619, 7.603, 14.57], [3.809, 0.386, 14.582], [1.899, 9.383, 14.564], [5.72, 9.384, 14.564], [7.62, 0.385, 14.618], [1.9, 5.834, 14.659], [5.72, 5.834, 14.659], [3.809, 4.003, 14.673], [5.726, 2.181, 14.671], [1.893, 2.181, 14.671], [7.62, 4.033, 14.722], [-0.0, 5.827, 16.798], [0.0, 2.188, 16.814], [0.0, 9.385, 16.753], [3.81, 5.815, 16.778], [3.81, 2.185, 16.771], [3.811, 9.385, 16.73], [5.713, 4.006, 17.608], [5.717, 0.388, 17.616], [5.71, 7.608, 17.62], [1.908, 4.006, 17.608], [1.904, 0.388, 17.616], [1.911, 7.608, 17.62], [0.0, 3.997, 19.1], [0.0, 0.403, 19.111], [0.0, 7.601, 19.109], [3.81, 4.006, 19.098], [3.81, 0.396, 19.096], [3.81, 7.601, 19.105], [5.716, 2.204, 19.924], [5.713, 9.386, 19.938], [5.714, 5.8, 19.93], [1.904, 2.204, 19.924], [1.908, 9.386, 19.938], [1.907, 5.8, 19.93], [7.62, 2.196, 22.064], [7.62, 9.401, 22.057], [7.621, 5.79, 22.063], [3.811, 2.185, 22.051], [3.811, 9.394, 22.058], [3.81, 5.793, 22.066], [5.717, 3.996, 22.086], [5.713, 0.413, 22.098], [5.715, 7.594, 22.084], [1.905, 3.996, 22.087], [1.908, 0.413, 22.098], [1.907, 7.594, 22.084]]}}, {"contact_face": "(110)", "contact_strains_percent": [-0.5, -2.1], "area_angstrom2": 82.1, "formula": "S56Si36Zn48Zr24", "electron_barrier_eV": 1.09, "hole_barrier_eV": 2.27, "interface_energy_J_per_m2": 0.18, "rough_electron_barriers_at_the_semiconductors_upper_and_lower_faces_from_the_field_in_its_middle_eV": [0.98, 1.2], "k_mesh": [4, 4, 1], "largest_force_eV_per_angstrom": 0.071, "relaxation_settled": true, "thickest_mixed_layer_angstrom": 0.0, "contact_atoms": 60, "contact_atoms_over_3.6_angstrom_from_the_semiconductors": 37, "structure_from_the_learned_potential": {"lattice_angstrom": [[7.62, 0.0, 0.0], [0.0, 10.776, 0.0], [1.036, 4.649, 37.596]], "species": ["Si", "Si", "Si", "Si", "Si", "Si", "Si", "Si", "Si", "Si", "Si", "Si", "Zr", "Zr", "Zr", "Zr", "Zr", "Zr", "S", "S", "S", "S", "S", "S", "Zn", "S", "S", "Zn", "Zn", "Zn", "Zn", "S", "S", "Zn", "Zn", "S", "Zn", "S", "Zn", "Zn", "Zn", "S", "Zn", "S", "S", "S", "S", "S", "S", "S", "Zn", "Zn", "Zn", "Zn", "S", "S", "S", "S", "Zn", "Zn", "Zn", "Zn", "S", "S", "S", "S", "Zn", "Zn", "Zn", "Zn", "S", "S", "S", "S", "Zn", "Zn", "Zn", "Zn", "S", "S", "S", "S", "Zn", "Zn", "Zn", "Zn", "S", "S", "S", "S", "Zn", "Zn", "Zn", "Zn", "S", "S", "S", "S", "Zn", "Zn", "Zn", "Zn", "S", "S", "S", "S", "Zn", "Zn", "Zn", "Zn", "Zn", "Zn", "Zn", "Zn", "S", "S", "S", "S", "S", "S", "S", "S", "Zr", "Zr", "Zr", "Zr", "Zr", "Zr", "Si", "Si", "Si", "Si", "Si", "Si", "Si", "Si", "Si", "Si", "Si", "Si", "Zr", "Zr", "Zr", "Zr", "Zr", "Zr", "Si", "Si", "Si", "Si", "Si", "Si", "Si", "Si", "Si", "Si", "Si", "Si", "Zr", "Zr", "Zr", "Zr", "Zr", "Zr"], "cartesian_positions_angstrom": [[1.029, 10.01, -17.112], [1.063, 6.488, -17.063], [1.055, 2.82, -17.06], [5.9, 1.036, -16.324], [5.867, 4.657, -16.276], [5.879, 8.254, -16.253], [4.321, 6.431, -16.004], [4.377, 2.855, -15.915], [4.344, 10.041, -15.89], [1.467, 4.661, -15.515], [1.506, 0.959, -15.408], [1.484, 8.317, -15.398], [7.139, 2.823, -14.753], [7.135, 6.437, -14.74], [7.144, 10.091, -14.621], [3.889, 8.17, -14.043], [3.988, 1.063, -14.011], [3.776, 4.711, -13.949], [2.002, 2.576, -13.555], [1.947, 6.544, -13.294], [6.272, 1.206, -12.948], [5.433, 6.489, -12.851], [3.759, 9.579, -11.742], [0.018, 9.368, -11.727], [1.874, 8.036, -11.438], [7.594, 4.198, -11.454], [3.9, 3.98, -11.348], [5.705, 8.205, -11.264], [1.837, 2.927, -11.179], [5.874, 2.768, -11.132], [7.616, 10.659, -9.707], [1.859, 1.293, -9.572], [1.944, 6.752, -9.528], [3.785, 10.784, -9.589], [7.603, 5.455, -9.535], [5.736, 1.248, -9.438], [3.862, 5.42, -9.513], [5.71, 6.826, -9.422], [1.89, 2.673, -7.636], [1.912, 8.082, -7.611], [5.725, 2.677, -7.572], [0.02, 9.439, -7.678], [5.72, 8.135, -7.527], [3.798, 9.454, -7.662], [7.617, 4.05, -7.647], [3.81, 4.02, -7.637], [5.712, 6.724, -5.694], [5.72, 1.327, -5.692], [1.908, 6.732, -5.719], [1.902, 1.35, -5.723], [0.011, -0.013, -5.732], [0.005, 5.38, -5.715], [3.802, 0.001, -5.718], [3.804, 5.372, -5.718], [0.0, 9.429, -3.81], [0.0, 4.041, -3.81], [3.81, 9.429, -3.81], [3.81, 4.041, -3.81], [1.905, 2.694, -3.81], [1.905, 8.082, -3.81], [5.715, 2.694, -3.81], [5.715, 8.082, -3.81], [1.905, 1.347, -1.905], [1.905, 6.735, -1.905], [5.715, 1.347, -1.905], [5.715, 6.735, -1.905], [3.81, 5.388, -1.905], [3.81, 0.0, -1.905], [7.62, 5.388, -1.905], [7.62, 0.0, -1.905], [3.81, 4.041, 0.0], [3.81, 9.429, 0.0], [0.0, 4.041, 0.0], [0.0, 9.429, 0.0], [5.715, 8.082, 0.0], [5.715, 2.694, 0.0], [1.905, 8.082, 0.0], [1.905, 2.694, 0.0], [5.715, 6.735, 1.905], [5.715, 1.347, 1.905], [1.905, 6.735, 1.905], [1.905, 1.347, 1.905], [0.0, 0.0, 1.905], [0.0, 5.388, 1.905], [3.81, 0.0, 1.905], [3.81, 5.388, 1.905], [0.0, 9.429, 3.81], [0.0, 4.041, 3.81], [3.81, 9.429, 3.81], [3.81, 4.041, 3.81], [1.905, 2.694, 3.81], [1.905, 8.082, 3.81], [5.715, 2.694, 3.81], [5.715, 8.082, 3.81], [1.892, 1.36, 5.763], [1.897, 6.772, 5.769], [5.726, 1.368, 5.759], [5.724, 6.737, 5.748], [3.799, 5.422, 5.659], [3.807, 0.043, 5.646], [0.016, 5.389, 5.704], [-0.001, -0.004, 5.71], [3.786, 4.003, 7.509], [3.825, 9.448, 7.509], [0.035, 4.025, 7.632], [7.586, 9.452, 7.65], [5.725, 2.742, 7.65], [5.71, 8.077, 7.668], [1.896, 8.131, 7.704], [1.901, 2.628, 7.75], [3.702, 5.508, 9.218], [3.81, 0.184, 9.234], [0.106, 5.513, 9.374], [7.617, 10.829, 9.505], [5.711, 6.637, 9.594], [1.912, 6.854, 9.672], [5.713, 1.528, 9.747], [1.892, 1.334, 9.734], [3.962, 9.31, 10.868], [3.303, 3.979, 10.972], [0.261, 4.01, 11.372], [7.467, 9.392, 11.39], [5.55, 7.663, 12.04], [5.48, 3.774, 12.045], [5.481, 0.234, 12.102], [2.274, 2.176, 12.603], [2.342, 5.67, 12.706], [2.311, 9.282, 12.782], [0.313, 0.366, 13.385], [0.317, 7.441, 13.422], [0.401, 3.924, 13.584], [5.15, 5.688, 13.861], [5.078, 2.091, 13.962], [5.069, 9.31, 14.082], [3.501, 0.338, 14.287], [3.589, 7.475, 14.282], [3.562, 3.906, 14.32], [0.732, 9.289, 15.045], [0.777, 2.057, 15.109], [0.775, 5.762, 15.1], [6.268, 3.906, 15.624], [6.275, 7.478, 15.644], [6.287, 0.326, 15.642], [3.271, 5.702, 16.354], [3.26, 9.295, 16.347], [3.271, 2.109, 16.363], [1.187, 3.902, 16.909], [1.199, 7.516, 16.962], [1.193, 0.296, 16.952], [5.989, 5.698, 17.629], [5.991, 9.295, 17.628], [5.987, 2.114, 17.627], [4.459, 3.912, 17.989], [4.465, 7.49, 17.983], [4.467, 0.316, 17.988], [1.647, 5.701, 18.664], [1.643, 9.295, 18.673], [1.645, 2.118, 18.665], [7.187, 3.901, 19.236], [7.189, 7.499, 19.261], [7.194, 0.324, 19.263], [4.186, 5.698, 20.001], [4.183, 9.276, 19.961], [4.191, 2.13, 19.984]]}, "structure_relaxed_in_r2scan": {"lattice_angstrom": [[7.62, 0.0, 0.0], [0.0, 10.776, 0.0], [1.018, 4.613, 37.642]], "species": ["Si", "Si", "Si", "Si", "Si", "Si", "Si", "Si", "Si", "Si", "Si", "Si", "Zr", "Zr", "Zr", "Zr", "Zr", "Zr", "S", "S", "S", "S", "S", "S", "Zn", "S", "S", "Zn", "Zn", "Zn", "Zn", "S", "S", "Zn", "Zn", "S", "Zn", "S", "Zn", "Zn", "Zn", "S", "Zn", "S", "S", "S", "S", "S", "S", "S", "Zn", "Zn", "Zn", "Zn", "S", "S", "S", "S", "Zn", "Zn", "Zn", "Zn", "S", "S", "S", "S", "Zn", "Zn", "Zn", "Zn", "S", "S", "S", "S", "Zn", "Zn", "Zn", "Zn", "S", "S", "S", "S", "Zn", "Zn", "Zn", "Zn", "S", "S", "S", "S", "Zn", "Zn", "Zn", "Zn", "S", "S", "S", "S", "Zn", "Zn", "Zn", "Zn", "S", "S", "S", "S", "Zn", "Zn", "Zn", "Zn", "Zn", "Zn", "Zn", "Zn", "S", "S", "S", "S", "S", "S", "S", "S", "Zr", "Zr", "Zr", "Zr", "Zr", "Zr", "Si", "Si", "Si", "Si", "Si", "Si", "Si", "Si", "Si", "Si", "Si", "Si", "Zr", "Zr", "Zr", "Zr", "Zr", "Zr", "Si", "Si", "Si", "Si", "Si", "Si", "Si", "Si", "Si", "Si", "Si", "Si", "Zr", "Zr", "Zr", "Zr", "Zr", "Zr"], "cartesian_positions_angstrom": [[1.041, 10.033, -17.131], [1.095, 6.511, -17.073], [1.078, 2.841, -17.065], [5.838, 1.045, -16.348], [5.845, 4.683, -16.271], [5.838, 8.268, -16.261], [4.295, 6.443, -16.037], [4.367, 2.888, -15.96], [4.3, 10.042, -15.905], [1.479, 4.701, -15.521], [1.51, 0.962, -15.437], [1.485, 8.339, -15.436], [7.14, 2.818, -14.795], [7.124, 6.475, -14.804], [7.149, 10.132, -14.694], [3.859, 8.154, -14.06], [4.007, 1.093, -14.071], [3.763, 4.711, -13.977], [2.014, 2.63, -13.574], [1.927, 6.535, -13.222], [6.285, 1.224, -12.967], [5.446, 6.501, -12.866], [3.779, 9.548, -11.709], [0.011, 9.36, -11.69], [1.878, 8.03, -11.426], [7.602, 4.177, -11.443], [3.92, 3.972, -11.35], [5.714, 8.171, -11.248], [1.858, 2.914, -11.198], [5.879, 2.746, -11.139], [7.622, 10.651, -9.708], [1.872, 1.286, -9.569], [1.948, 6.745, -9.498], [3.792, 10.765, -9.592], [7.614, 5.444, -9.538], [5.737, 1.235, -9.429], [3.861, 5.41, -9.521], [5.716, 6.797, -9.398], [1.891, 2.665, -7.644], [1.913, 8.079, -7.6], [5.726, 2.673, -7.579], [0.024, 9.435, -7.663], [5.725, 8.132, -7.525], [3.802, 9.446, -7.647], [7.62, 4.038, -7.637], [3.81, 4.009, -7.631], [5.714, 6.72, -5.687], [5.721, 1.327, -5.688], [1.908, 6.726, -5.708], [1.903, 1.348, -5.719], [0.012, -0.011, -5.739], [0.006, 5.376, -5.725], [3.803, 0.003, -5.725], [3.806, 5.369, -5.73], [0.0, 9.429, -3.81], [0.0, 4.041, -3.81], [3.81, 9.429, -3.81], [3.81, 4.041, -3.81], [1.905, 2.694, -3.81], [1.905, 8.082, -3.81], [5.715, 2.694, -3.81], [5.715, 8.082, -3.81], [1.905, 1.347, -1.905], [1.905, 6.735, -1.905], [5.715, 1.347, -1.905], [5.715, 6.735, -1.905], [3.81, 5.388, -1.905], [3.81, 0.0, -1.905], [7.62, 5.388, -1.905], [7.62, 0.0, -1.905], [3.81, 4.041, 0.0], [3.81, 9.429, 0.0], [0.0, 4.041, 0.0], [0.0, 9.429, 0.0], [5.715, 8.082, 0.0], [5.715, 2.694, 0.0], [1.905, 8.082, 0.0], [1.905, 2.694, 0.0], [5.715, 6.735, 1.905], [5.715, 1.347, 1.905], [1.905, 6.735, 1.905], [1.905, 1.347, 1.905], [0.0, 0.0, 1.905], [0.0, 5.388, 1.905], [3.81, 0.0, 1.905], [3.81, 5.388, 1.905], [0.0, 9.429, 3.81], [0.0, 4.041, 3.81], [3.81, 9.429, 3.81], [3.81, 4.041, 3.81], [1.905, 2.694, 3.81], [1.905, 8.082, 3.81], [5.715, 2.694, 3.81], [5.715, 8.082, 3.81], [1.888, 1.364, 5.753], [1.898, 6.774, 5.758], [5.724, 1.368, 5.744], [5.721, 6.741, 5.741], [3.796, 5.427, 5.662], [3.802, 0.051, 5.645], [0.015, 5.396, 5.703], [-0.001, 0.001, 5.707], [3.784, 3.993, 7.497], [3.827, 9.467, 7.508], [0.025, 4.026, 7.616], [7.589, 9.468, 7.635], [5.723, 2.736, 7.647], [5.709, 8.096, 7.669], [1.9, 8.15, 7.702], [1.895, 2.63, 7.756], [3.681, 5.499, 9.209], [3.807, 0.192, 9.262], [0.084, 5.53, 9.358], [7.616, 10.835, 9.522], [5.683, 6.65, 9.562], [1.902, 6.859, 9.642], [5.725, 1.553, 9.752], [1.894, 1.356, 9.735], [3.96, 9.32, 10.877], [3.366, 4.008, 11.0], [0.313, 4.127, 11.383], [7.49, 9.377, 11.347], [5.578, 7.657, 12.053], [5.544, 3.714, 12.068], [5.492, 0.228, 12.152], [2.262, 2.22, 12.632], [2.294, 5.614, 12.753], [2.334, 9.272, 12.844], [0.304, 0.38, 13.412], [0.313, 7.44, 13.445], [0.392, 3.883, 13.647], [5.208, 5.687, 13.869], [5.118, 2.057, 13.999], [5.072, 9.291, 14.11], [3.526, 0.326, 14.298], [3.621, 7.449, 14.273], [3.651, 3.894, 14.314], [0.696, 9.287, 15.054], [0.765, 2.041, 15.149], [0.765, 5.743, 15.123], [6.268, 3.896, 15.654], [6.262, 7.464, 15.676], [6.282, 0.305, 15.688], [3.264, 5.686, 16.358], [3.226, 9.279, 16.352], [3.259, 2.101, 16.379], [1.189, 3.889, 16.953], [1.18, 7.5, 16.974], [1.178, 0.279, 16.971], [5.981, 5.685, 17.654], [5.967, 9.28, 17.674], [5.962, 2.094, 17.665], [4.46, 3.897, 18.009], [4.466, 7.472, 17.996], [4.459, 0.3, 17.997], [1.645, 5.698, 18.69], [1.644, 9.274, 18.698], [1.644, 2.094, 18.691], [7.183, 3.88, 19.266], [7.189, 7.484, 19.298], [7.202, 0.31, 19.301], [4.182, 5.682, 20.017], [4.174, 9.261, 19.969], [4.175, 2.117, 19.997]]}}, {"contact_face": "(010)", "contact_strains_percent": [3.3, -2.1], "area_angstrom2": 82.1, "formula": "S56Si48Zn52Zr31", "electron_barrier_eV": 0.98, "hole_barrier_eV": 2.38, "interface_energy_J_per_m2": 0.23, "rough_electron_barriers_at_the_semiconductors_upper_and_lower_faces_from_the_field_in_its_middle_eV": [0.88, 1.07], "k_mesh": [4, 4, 1], "largest_force_eV_per_angstrom": 0.063, "relaxation_settled": true, "thickest_mixed_layer_angstrom": 0.4, "contact_atoms": 79, "contact_atoms_over_3.6_angstrom_from_the_semiconductors": 51, "structure_from_the_learned_potential": {"lattice_angstrom": [[7.62, 0.0, 0.0], [0.0, 10.776, 0.0], [-3.804, 0.003, 42.648]], "species": ["Zr", "Zr", "Zr", "Zr", "Zr", "Zr", "Si", "Si", "Si", "Si", "Si", "Si", "Si", "Si", "Si", "Si", "Si", "Si", "Zr", "Zr", "Zr", "Zr", "Zr", "Zr", "Zn", "Zr", "S", "S", "Zn", "Zn", "S", "S", "S", "S", "Zn", "S", "Zn", "Zn", "Zn", "S", "S", "S", "S", "S", "Zn", "Zn", "Zn", "Zn", "Zn", "Zn", "Zn", "Zn", "S", "S", "S", "S", "S", "S", "S", "S", "Zn", "Zn", "Zn", "Zn", "S", "S", "S", "S", "Zn", "Zn", "Zn", "Zn", "S", "S", "S", "S", "Zn", "Zn", "Zn", "Zn", "S", "S", "S", "S", "Zn", "Zn", "Zn", "Zn", "S", "S", "S", "S", "Zn", "Zn", "Zn", "Zn", "S", "S", "S", "S", "Zn", "Zn", "Zn", "Zn", "S", "S", "S", "S", "Zn", "Zn", "Zn", "Zn", "S", "S", "S", "S", "Zn", "Zn", "Zn", "Zn", "Zn", "Zn", "S", "S", "Zn", "Zn", "S", "S", "S", "S", "S", "S", "Zr", "Zr", "Zr", "Zr", "Zr", "Zr", "Zn", "Si", "Si", "Si", "Si", "Si", "Si", "Si", "Si", "Si", "Si", "Si", "Si", "Zr", "Zr", "Zr", "Zr", "Zr", "Zr", "Si", "Si", "Si", "Si", "Si", "Si", "Si", "Si", "Si", "Si", "Si", "Si", "Zr", "Zr", "Zr", "Zr", "Zr", "Zr", "Si", "Si", "Si", "Si", "Si", "Si", "Si", "Si", "Si", "Si", "Si", "Si"], "cartesian_positions_angstrom": [[1.893, 8.712, -18.732], [5.73, 8.712, -18.731], [1.916, 5.139, -18.708], [1.909, 1.521, -18.71], [5.714, 1.521, -18.71], [5.708, 5.139, -18.707], [3.811, 3.344, -17.93], [7.622, 3.377, -17.887], [7.622, 10.474, -17.882], [7.623, 6.923, -17.827], [3.81, 6.998, -17.82], [3.812, 10.412, -17.813], [3.812, 1.534, -16.431], [7.622, 1.554, -16.424], [3.811, 5.106, -16.345], [7.624, 8.74, -16.183], [7.623, 5.094, -16.191], [3.812, 8.785, -15.924], [5.716, 6.914, -15.72], [1.907, 6.914, -15.715], [1.884, 10.602, -15.671], [5.741, 10.601, -15.67], [1.927, 3.255, -15.641], [5.7, 3.257, -15.643], [3.84, 4.842, -13.751], [7.61, 5.171, -13.545], [1.92, 1.541, -13.529], [5.705, 1.537, -13.53], [3.813, 10.754, -13.507], [7.624, 10.786, -13.499], [1.962, 6.637, -13.184], [5.659, 6.661, -13.185], [0.002, 9.511, -11.503], [3.807, 9.51, -11.501], [1.905, 8.162, -11.417], [3.814, 4.019, -11.457], [1.97, 2.641, -11.405], [5.715, 8.173, -11.406], [5.653, 2.635, -11.403], [7.62, 3.928, -11.338], [1.91, 6.769, -9.544], [5.711, 6.77, -9.542], [1.91, 1.32, -9.522], [5.71, 1.316, -9.521], [3.811, 5.404, -9.57], [7.621, 10.76, -9.533], [3.808, 10.751, -9.522], [7.621, 5.434, -9.502], [1.908, 2.708, -7.624], [5.713, 2.706, -7.624], [1.905, 8.079, -7.605], [5.716, 8.08, -7.604], [3.81, 4.061, -7.653], [7.621, 9.429, -7.624], [7.62, 4.055, -7.628], [3.81, 9.423, -7.618], [5.714, 6.73, -5.713], [5.714, 1.354, -5.726], [1.905, 6.73, -5.713], [1.906, 1.354, -5.726], [0.0, 0.004, -5.708], [-0.0, 5.386, -5.703], [3.81, 0.004, -5.706], [3.81, 5.382, -5.713], [0.0, 9.429, -3.81], [0.0, 4.041, -3.81], [3.81, 9.429, -3.81], [3.81, 4.041, -3.81], [1.905, 2.694, -3.81], [1.905, 8.082, -3.81], [5.715, 2.694, -3.81], [5.715, 8.082, -3.81], [1.905, 1.347, -1.905], [1.905, 6.735, -1.905], [5.715, 1.347, -1.905], [5.715, 6.735, -1.905], [3.81, 5.388, -1.905], [3.81, 0.0, -1.905], [7.62, 5.388, -1.905], [7.62, 0.0, -1.905], [3.81, 4.041, 0.0], [3.81, 9.429, 0.0], [0.0, 4.041, 0.0], [0.0, 9.429, 0.0], [5.715, 8.082, 0.0], [5.715, 2.694, 0.0], [1.905, 8.082, 0.0], [1.905, 2.694, 0.0], [5.715, 6.735, 1.905], [5.715, 1.347, 1.905], [1.905, 6.735, 1.905], [1.905, 1.347, 1.905], [0.0, 0.0, 1.905], [0.0, 5.388, 1.905], [3.81, 0.0, 1.905], [3.81, 5.388, 1.905], [0.0, 9.429, 3.81], [0.0, 4.041, 3.81], [3.81, 9.429, 3.81], [3.81, 4.041, 3.81], [1.905, 2.694, 3.81], [1.905, 8.082, 3.81], [5.715, 2.694, 3.81], [5.715, 8.082, 3.81], [1.905, 1.366, 5.752], [1.909, 6.735, 5.741], [5.715, 1.366, 5.752], [5.71, 6.735, 5.741], [3.811, 5.356, 5.715], [3.81, 0.042, 5.668], [0.001, 5.368, 5.706], [0.0, 0.045, 5.66], [0.001, 3.919, 7.602], [3.811, 3.904, 7.614], [7.619, 9.525, 7.584], [3.809, 9.554, 7.617], [5.704, 8.206, 7.567], [1.915, 8.207, 7.566], [1.899, 2.585, 7.75], [5.723, 2.584, 7.751], [0.005, 5.588, 9.146], [3.814, 5.562, 9.172], [5.713, 6.828, 9.388], [1.916, 6.828, 9.388], [0.004, 10.716, 9.547], [3.814, 10.735, 9.612], [5.745, 1.347, 9.94], [1.879, 1.347, 9.939], [0.004, 8.927, 11.26], [3.814, 8.916, 11.304], [7.623, 4.978, 11.396], [3.813, 4.987, 11.434], [1.914, 6.956, 12.183], [5.715, 6.956, 12.183], [1.894, 10.409, 12.321], [5.733, 10.41, 12.322], [1.888, 3.43, 12.317], [5.737, 3.431, 12.319], [3.812, 1.543, 12.64], [7.621, 6.934, 14.352], [3.812, 6.934, 14.36], [0.003, 10.512, 14.374], [0.003, 3.328, 14.369], [5.8, 1.536, 14.39], [1.828, 1.536, 14.39], [1.912, 5.166, 14.407], [5.717, 5.166, 14.407], [1.909, 8.697, 14.414], [5.717, 8.697, 14.414], [3.812, 10.433, 14.431], [3.811, 3.411, 14.428], [0.004, 5.139, 16.53], [3.814, 5.152, 16.55], [0.004, 8.708, 16.539], [3.814, 8.695, 16.559], [0.003, 1.535, 16.55], [3.814, 1.536, 16.516], [5.727, 6.923, 17.334], [1.901, 6.923, 17.334], [5.717, 10.51, 17.314], [1.911, 10.51, 17.314], [5.718, 3.338, 17.311], [1.91, 3.338, 17.31], [5.723, 5.123, 18.895], [1.908, 5.123, 18.894], [5.723, 8.721, 18.897], [1.909, 8.721, 18.897], [5.719, 1.536, 18.878], [1.912, 1.537, 18.878], [3.816, 6.92, 19.652], [0.006, 6.92, 19.654], [3.816, 10.517, 19.649], [0.006, 10.517, 19.648], [3.816, 3.329, 19.651], [0.006, 3.329, 19.655], [5.72, 6.924, 21.787], [1.91, 6.924, 21.788], [5.722, 10.51, 21.784], [1.908, 10.51, 21.784], [5.719, 3.333, 21.792], [1.911, 3.334, 21.792], [3.818, 5.129, 21.809], [0.008, 5.13, 21.812], [3.817, 8.715, 21.806], [0.007, 8.717, 21.807], [3.818, 1.534, 21.81], [0.008, 1.529, 21.811]]}, "structure_relaxed_in_r2scan": {"lattice_angstrom": [[7.62, 0.0, 0.0], [0.0, 10.776, 0.0], [-3.808, 0.029, 42.727]], "species": ["Zr", "Zr", "Zr", "Zr", "Zr", "Zr", "Si", "Si", "Si", "Si", "Si", "Si", "Si", "Si", "Si", "Si", "Si", "Si", "Zr", "Zr", "Zr", "Zr", "Zr", "Zr", "Zn", "Zr", "S", "S", "Zn", "Zn", "S", "S", "S", "S", "Zn", "S", "Zn", "Zn", "Zn", "S", "S", "S", "S", "S", "Zn", "Zn", "Zn", "Zn", "Zn", "Zn", "Zn", "Zn", "S", "S", "S", "S", "S", "S", "S", "S", "Zn", "Zn", "Zn", "Zn", "S", "S", "S", "S", "Zn", "Zn", "Zn", "Zn", "S", "S", "S", "S", "Zn", "Zn", "Zn", "Zn", "S", "S", "S", "S", "Zn", "Zn", "Zn", "Zn", "S", "S", "S", "S", "Zn", "Zn", "Zn", "Zn", "S", "S", "S", "S", "Zn", "Zn", "Zn", "Zn", "S", "S", "S", "S", "Zn", "Zn", "Zn", "Zn", "S", "S", "S", "S", "Zn", "Zn", "Zn", "Zn", "Zn", "Zn", "S", "S", "Zn", "Zn", "S", "S", "S", "S", "S", "S", "Zr", "Zr", "Zr", "Zr", "Zr", "Zr", "Zn", "Si", "Si", "Si", "Si", "Si", "Si", "Si", "Si", "Si", "Si", "Si", "Si", "Zr", "Zr", "Zr", "Zr", "Zr", "Zr", "Si", "Si", "Si", "Si", "Si", "Si", "Si", "Si", "Si", "Si", "Si", "Si", "Zr", "Zr", "Zr", "Zr", "Zr", "Zr", "Si", "Si", "Si", "Si", "Si", "Si", "Si", "Si", "Si", "Si", "Si", "Si"], "cartesian_positions_angstrom": [[1.869, 8.678, -18.782], [5.753, 8.678, -18.782], [1.927, 5.142, -18.757], [1.921, 1.51, -18.733], [5.702, 1.51, -18.733], [5.695, 5.142, -18.757], [3.811, 3.328, -17.934], [7.621, 3.395, -17.925], [7.621, 10.489, -17.945], [7.621, 6.867, -17.882], [3.811, 7.074, -17.767], [3.811, 10.227, -17.647], [3.811, 1.482, -16.449], [7.621, 1.552, -16.446], [3.811, 5.123, -16.398], [7.621, 8.714, -16.339], [7.621, 5.095, -16.184], [3.811, 8.824, -15.276], [5.705, 6.931, -15.715], [1.917, 6.931, -15.715], [1.847, 10.57, -15.688], [5.776, 10.57, -15.687], [1.929, 3.258, -15.715], [5.694, 3.259, -15.715], [3.821, 4.895, -13.772], [7.62, 5.193, -13.535], [1.922, 1.558, -13.521], [5.7, 1.556, -13.521], [3.811, 10.785, -13.476], [7.621, 10.852, -13.476], [1.974, 6.627, -13.158], [5.649, 6.632, -13.157], [0.002, 9.517, -11.5], [3.81, 9.512, -11.474], [1.903, 8.171, -11.417], [3.812, 4.017, -11.492], [1.967, 2.628, -11.41], [5.719, 8.173, -11.414], [5.655, 2.626, -11.41], [7.62, 3.916, -11.319], [1.907, 6.762, -9.534], [5.714, 6.762, -9.533], [1.912, 1.318, -9.506], [5.71, 1.317, -9.506], [3.811, 5.401, -9.605], [7.621, 10.76, -9.533], [3.81, 10.753, -9.507], [7.621, 5.427, -9.508], [1.912, 2.71, -7.628], [5.709, 2.71, -7.628], [1.904, 8.074, -7.611], [5.717, 8.074, -7.61], [3.811, 4.063, -7.658], [7.621, 9.423, -7.618], [7.62, 4.05, -7.618], [3.811, 9.415, -7.604], [5.714, 6.729, -5.707], [5.715, 1.354, -5.72], [1.906, 6.729, -5.707], [1.906, 1.354, -5.72], [0.0, 0.005, -5.72], [0.0, 5.389, -5.712], [3.81, 0.006, -5.715], [3.81, 5.381, -5.729], [0.0, 9.429, -3.81], [0.0, 4.041, -3.81], [3.81, 9.429, -3.81], [3.81, 4.041, -3.81], [1.905, 2.694, -3.81], [1.905, 8.082, -3.81], [5.715, 2.694, -3.81], [5.715, 8.082, -3.81], [1.905, 1.347, -1.905], [1.905, 6.735, -1.905], [5.715, 1.347, -1.905], [5.715, 6.735, -1.905], [3.81, 5.388, -1.905], [3.81, 0.0, -1.905], [7.62, 5.388, -1.905], [7.62, 0.0, -1.905], [3.81, 4.041, 0.0], [3.81, 9.429, 0.0], [0.0, 4.041, 0.0], [0.0, 9.429, 0.0], [5.715, 8.082, 0.0], [5.715, 2.694, 0.0], [1.905, 8.082, 0.0], [1.905, 2.694, 0.0], [5.715, 6.735, 1.905], [5.715, 1.347, 1.905], [1.905, 6.735, 1.905], [1.905, 1.347, 1.905], [0.0, 0.0, 1.905], [0.0, 5.388, 1.905], [3.81, 0.0, 1.905], [3.81, 5.388, 1.905], [0.0, 9.429, 3.81], [0.0, 4.041, 3.81], [3.81, 9.429, 3.81], [3.81, 4.041, 3.81], [1.905, 2.694, 3.81], [1.905, 8.082, 3.81], [5.715, 2.694, 3.81], [5.715, 8.082, 3.81], [1.907, 1.366, 5.734], [1.912, 6.726, 5.722], [5.714, 1.366, 5.734], [5.709, 6.726, 5.722], [3.811, 5.351, 5.729], [3.811, 0.041, 5.678], [0.001, 5.368, 5.718], [0.001, 0.052, 5.659], [0.001, 3.919, 7.592], [3.811, 3.905, 7.614], [7.621, 9.498, 7.542], [3.811, 9.545, 7.611], [5.701, 8.196, 7.562], [1.922, 8.196, 7.562], [1.899, 2.573, 7.755], [5.724, 2.573, 7.755], [0.002, 5.57, 9.159], [3.812, 5.551, 9.191], [5.712, 6.82, 9.38], [1.913, 6.82, 9.38], [0.002, 10.703, 9.505], [3.812, 10.752, 9.612], [5.753, 1.332, 9.844], [1.87, 1.332, 9.844], [0.002, 8.964, 11.224], [3.812, 8.898, 11.312], [7.622, 4.993, 11.399], [3.812, 5.022, 11.465], [1.929, 6.961, 12.196], [5.696, 6.961, 12.196], [1.903, 10.433, 12.352], [5.722, 10.433, 12.352], [1.89, 3.427, 12.362], [5.734, 3.427, 12.362], [3.813, 1.55, 12.565], [7.622, 6.949, 14.351], [3.812, 6.95, 14.366], [0.002, 10.529, 14.384], [0.003, 3.344, 14.384], [5.773, 1.547, 14.406], [1.853, 1.547, 14.406], [1.897, 5.17, 14.408], [5.728, 5.17, 14.408], [1.897, 8.71, 14.41], [5.728, 8.71, 14.41], [3.812, 10.489, 14.43], [3.813, 3.39, 14.426], [0.003, 5.154, 16.547], [3.813, 5.156, 16.562], [0.003, 8.727, 16.555], [3.813, 8.725, 16.568], [0.003, 1.548, 16.563], [3.813, 1.549, 16.555], [5.721, 6.938, 17.355], [1.905, 6.938, 17.355], [5.721, 10.525, 17.341], [1.905, 10.525, 17.341], [5.721, 3.351, 17.34], [1.905, 3.351, 17.34], [5.718, 5.137, 18.913], [1.908, 5.137, 18.913], [5.717, 8.736, 18.918], [1.909, 8.736, 18.918], [5.717, 1.551, 18.905], [1.909, 1.551, 18.905], [3.813, 6.932, 19.678], [0.003, 6.934, 19.67], [3.813, 10.535, 19.68], [0.003, 10.535, 19.677], [3.813, 3.344, 19.688], [0.003, 3.34, 19.686], [5.718, 6.932, 21.813], [1.908, 6.932, 21.813], [5.728, 10.531, 21.837], [1.898, 10.531, 21.837], [5.717, 3.34, 21.845], [1.909, 3.34, 21.846], [3.813, 5.15, 21.855], [0.003, 5.151, 21.855], [3.813, 8.727, 21.844], [0.003, 8.729, 21.85], [3.813, 1.55, 21.861], [0.003, 1.542, 21.861]]}}], "notes_on_the_results": {"notes": ["in cells 1, 2 and 3 the two interfaces together are rich in the semiconductor's anions, as the search could choose among a face's endings and add atoms; a real contact with fewer to draw on could have another barrier", "the search could add or remove atoms at the chemical potentials given, as if from a reservoir, and the interface energy includes what that gained; had the two crystals been their only source, with pure elements left over, the same cells would give 1.37 J/m², or less if those elements reacted in turn", "the calculated gap is 0.2 to 0.4 eV narrower than the measured one"]}, "run_times": ["structure search with the learned potential PET-MAD, 6 runs (164 to 187 atoms): 746 to 985 s each on 16 vCPUs (AMD EPYC).", "r²SCAN relaxation in our DFT code, 3 runs (164 to 187 atoms): 150 to 567 s each on 16 vCPUs (AMD EPYC, Intel Xeon).", "r²SCAN single point in our DFT code (179 atoms): 964 s on 16 vCPUs (AMD EPYC).", "r²SCAN single point in our DFT code (164 atoms): 247 s on 16 vCPUs (AMD EPYC).", "r²SCAN single point in our DFT code (187 atoms): 198 s on 60 vCPUs (AMD EPYC)."]}